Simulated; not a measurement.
{"formula": "Sc3NiC4", "space_group": "Immm", "property": "vacancy", "of": {"defect": "Sc vacancy", "site": ["Sc", "2a", 0, 0, 0], "charge": 0}, "method": {"name": "r²SCAN supercell, relaxed in a fixed cell", "program": "dft", "known_error": "In 25 pure metals the vacancy's energy was 0.3 eV from the measured one on average and up to 1.1 eV off; no alloy or metallic compound was checked, and of magnetic compounds only two oxides, whose O vacancies were 0.3 and 0.9 eV too high."}, "notes": ["It is in a supercell of 72 atoms that repeats every 10.2 Å.", "In the compound the chemical potential of Sc is at most its element's, and wherever it is lower, the vacancy costs less by as much.", "An element's sites are numbered in the order in which the structure lists them."], "values": {"formation_energy_with_its_atom_put_in_its_element_eV": 4.06, "the_same_with_no_atom_moved_eV": 4.56, "element_as": "hcp Sc (space group P6_3/mmc, ferromagnetic in r²SCAN, unlike the real metal; the moments lower that metal by about 40 meV per Sc atom)", "change_of_net_moment_muB": 0.0}, "structure": {"cell": {"a": 3.446, "b": 4.353, "c": 11.843}, "sites": [["Sc", "2a", 0, 0, 0], ["Sc", "4j", 0.5, 0, 0.3126], ["Ni", "2c", 0.5, 0.5, 0], ["C", "8l", 0, 0.3329, 0.3759]], "relaxed_in": "r²SCAN", "starting_structure": "a calculated one from the Materials Project"}, "ground_state": {"method": "r²SCAN", "program": "dft", "energy_above_hull_meV_per_atom": 0, "magnetic_order": "none"}, "notes_on_the_results": {"notes": ["Of the sites that DFT relaxed, the cheapest is Sc1.", "Relaxing moves the nearest atoms: 8 C by 0.01 Å outwards; 4 Ni by 0.02 Å inwards.", "A learned potential (PET-OMat) gave DFT its first guesses, and found no other low minimum by pushing the atoms around this vacancy. Also relaxed: Sc2, 0.24 eV higher (its largest move is C's 0.17 Å). That comparison is only on the relaxation's coarser k-points."]}, "run_times": {"this_property": ["The learned potential PET-OMat, relaxations of a supercell with a vacancy (71 atoms, 2 defect positions): 58 s on 16 vCPUs (AMD EPYC).", "r²SCAN relaxation in a fixed cell, 3 runs (3×3×3 k-mesh): from 22 s (72 atoms, 4 steps) to 34 s (71 atoms, 5 steps) on 16 vCPUs (AMD EPYC), summing to 79 s.", "r²SCAN single point, 8 runs: from 17 s (71 atoms, 3×3×3 k-mesh) to 67 s (71 atoms, 192 k-points) on 16 vCPUs (AMD EPYC), summing to 5.3 min.", "r²SCAN single point (8 atoms, 243 k-points): 7 s on 4 vCPUs (AMD EPYC).", "Together these used 2.0 vCPU-hours.", "Its runs, timed or not, include those on the perfect crystal, but not any shared ones behind its element's energy."]}}